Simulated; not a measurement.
{"material": "amorphous Si₇₈C₁₃N₉ at 2.483 g/cm³", "family": "covalent amorphous films", "design": {"base": "Si", "second": "C", "second_percent": 13, "third": "N", "third_percent": 9, "fourth": null, "fourth_percent": 0, "packing": 101}, "nominal_atomic_percent": {"C": 13.0, "N": 9.0, "Si": 78.0}, "method": "One cell of this glass, which learned potentials quenched from the melt and DFT then relaxed. One cell's values scatter about the glass's. Springs hindered gas molecules from forming while it was hot, and where there is Si they also hinder any O from bonding to C or H. The density is an input. So fast a quench leaves far more dangling bonds than a real film has, and the composition may really crystallise or unmix. VASP then calculated the cells in r²SCAN+rVV10 at one k-point, without spin. A learned potential proposes how the ions follow a strain or a field, and directions in which it slides are pinned. That can leave one cell's modulus a fifth too high. The moduli are Voigt's averages, an upper bound. Neighbours are counted within 0.4 Å of the sum of their covalent radii but not across four-membered rings, and their means are over the atoms other than hydrogen. The mean bond length averages each kind of bond's median, and leaves out bonds to hydrogen. The formation energy is from the elements' crystals and molecules, with no correction. The electrons' responses are plain r²SCAN's. The spectrum is of independent electrons on a finer mesh, with the empty bands raised by HSE06's shift. The index is at 633 nm, from ε∞ in a finite field, with that spectrum's dispersion.", "check_against_measurements": {"summary": "Against measurements on deposited films, at their measured densities, this method's mean error, and its root-mean-square error in a change, were: Young's modulus 15% high and 31% (9 cases, and 4 with no value); index 31% high and 76% (10 cases, and 7 with no value); dielectric constant κ 4% low and 23% (13 cases, and 1 with no value). Over amorphous materials of all sorts, they were 1% high and 2% for 50 bond lengths, and 1% high and 13% for 53 coordination numbers. The index did no better than predicting no change. No formation energy or thermal conductivity was compared.", "properties": {"Young's modulus": {"bar": "missed, with an error in a change of 31%, against a bar of 22% and 143% for predicting no change", "least_change_taken_as_resolved": "37%"}, "dielectric constant κ": {"bar": "missed, with an error in a change of 23%, against a bar of 15% and 40% for predicting no change", "least_change_taken_as_resolved": "27%"}, "mean bond length": {"bar": "missed, with an error in a change of 2.7% among films, against a bar of 2% and 22% for predicting no change", "least_change_taken_as_resolved": "4%"}, "mean coordination number": {"bar": "missed, with an error in a change of 13% (15% among films), against a bar of 10% and 69% for predicting no change", "least_change_taken_as_resolved": "17%"}}, "failed": {"refractive index": "an error in a change of 76%, against a bar of 3.5% and 18% for predicting no change"}}, "atoms_in_the_cell": {"C": 13, "N": 8, "Si": 76}, "density_g_per_cm3": 2.483, "youngs_modulus_gpa": 141.431, "mean_coordination": 3.876, "mean_bond_length_angstrom": 2.173, "formation_energy_ev_per_atom": 0.107, "pressure_gpa": -2.701, "bulk_modulus_gpa": 87.65, "shear_modulus_gpa": 57.442, "hse06_gap_between_levels_at_gamma_ev": 0.299, "failures": ["It gave no response to a field. Its gap in r²SCAN is under 0.25 eV, which is too narrow for a finite field."], "structure_from_the_learned_potential": {"cubic_cell_side_angstrom": 11.713, "positions_angstrom": {"C": [[8.062, 11.672, 3.722], [5.28, 1.393, 3.94], [10.512, 8.53, 6.196], [0.668, 9.022, 9.659], [0.521, 5.191, 5.034], [7.866, 3.12, 3.721], [6.944, 6.161, 7.966], [9.485, 1.565, 8.438], [5.564, 4.004, 5.841], [7.36, 1.466, 6.179], [9.644, 10.521, 8.544], [0.922, 10.764, 4.934], [3.754, 8.846, 9.329]], "N": [[9.787, 3.484, 6.155], [0.071, 11.267, 10.838], [7.794, 10.023, 6.218], [8.064, 5.478, 5.333], [0.255, 11.632, 8.099], [1.835, 8.813, 7.049], [9.942, 0.106, 5.893], [7.606, 3.715, 7.763]], "Si": [[1.759, 5.593, 9.31], [10.682, 2.656, 9.431], [11.376, 1.863, 3.267], [5.536, 4.012, 10.61], [2.013, 0.086, 8.179], [5.586, 9.076, 8.797], [8.434, 7.255, 8.321], [2.2, 0.295, 5.814], [2.645, 6.238, 11.509], [1.56, 10.466, 3.118], [4.162, 2.253, 2.666], [8.526, 0.085, 9.36], [2.635, 7.312, 6.639], [11.204, 4.285, 3.72], [6.452, 2.56, 4.851], [7.289, 4.64, 9.171], [11.118, 4.71, 6.544], [6.203, 8.162, 10.935], [3.218, 8.475, 3.147], [11.377, 7.351, 2.751], [4.897, 6.214, 10.829], [8.545, 0.08, 0.032], [10.534, 6.899, 7.294], [0.852, 9.737, 11.409], [9.33, 10.312, 3.309], [9.074, 4.183, 4.707], [6.37, 0.596, 0.745], [1.784, 4.433, 1.035], [5.597, 7.235, 7.22], [11.563, 1.264, 11.189], [8.631, 2.534, 7.141], [4.606, 6.393, 3.134], [9.201, 9.777, 1.082], [11.344, 10.519, 9.316], [3.24, 4.427, 2.911], [2.202, 9.511, 8.618], [5.743, 0.939, 7.056], [6.269, 11.684, 3.058], [3.767, 6.994, 8.855], [1.829, 2.12, 0.224], [11.319, 5.219, 1.642], [11.499, 9.399, 1.677], [9.81, 8.223, 4.412], [10.394, 0.228, 7.528], [8.093, 7.737, 0.534], [4.79, 11.709, 10.796], [7.85, 6.999, 4.47], [4.222, 9.423, 11.079], [9.928, 1.744, 1.122], [3.066, 1.46, 9.98], [1.22, 7.056, 4.513], [0.753, 3.679, 8.142], [2.662, 8.472, 0.774], [9.357, 4.541, 10.289], [6.634, 8.776, 5.559], [4.473, 0.151, 5.195], [4.514, 2.962, 7.106], [2.264, 4.491, 5.036], [11.697, 7.291, 9.359], [0.606, 9.04, 5.804], [8.202, 11.626, 5.561], [2.234, 2.635, 6.433], [5.831, 2.861, 0.966], [11.004, 11.585, 4.509], [9.545, 6.901, 10.386], [5.07, 9.83, 4.073], [7.453, 4.127, 2.139], [9.419, 4.037, 0.83], [4.517, 5.552, 5.394], [3.735, 3.592, 9.228], [7.054, 4.896, 6.624], [8.848, 1.601, 3.211], [9.047, 9.286, 7.27], [6.202, 11.382, 8.934], [6.947, 6.457, 2.362], [2.05, 1.092, 2.344]]}}, "structure_relaxed_by_dft": {"cubic_cell_side_angstrom": 11.713, "positions_angstrom": {"C": [[8.103, 11.711, 3.704], [5.293, 1.407, 3.916], [10.508, 8.527, 6.164], [0.682, 8.999, 9.648], [0.576, 5.278, 5.069], [7.956, 3.113, 3.694], [6.92, 6.147, 7.984], [9.451, 1.541, 8.456], [5.592, 3.985, 5.806], [7.366, 1.477, 6.167], [9.648, 10.486, 8.537], [0.943, 10.777, 4.974], [3.762, 8.842, 9.322]], "N": [[9.786, 3.491, 6.167], [0.102, 11.249, 10.834], [7.782, 10.031, 6.212], [8.071, 5.494, 5.341], [0.258, 11.625, 8.094], [1.841, 8.811, 7.062], [9.922, 0.097, 5.917], [7.606, 3.71, 7.762]], "Si": [[1.787, 5.553, 9.31], [10.669, 2.61, 9.461], [11.539, 1.989, 3.648], [5.578, 4.026, 10.66], [2.008, 0.097, 8.218], [5.564, 9.048, 8.786], [8.417, 7.249, 8.299], [2.23, 0.297, 5.841], [2.663, 6.254, 11.513], [1.544, 10.436, 3.135], [4.122, 2.269, 2.695], [8.486, 0.042, 9.314], [2.538, 7.277, 6.666], [11.247, 4.341, 3.794], [6.516, 2.551, 4.807], [7.298, 4.616, 9.184], [11.118, 4.718, 6.574], [6.231, 8.167, 10.937], [3.222, 8.454, 3.124], [11.344, 7.341, 2.726], [4.94, 6.22, 10.942], [8.41, 11.704, 11.639], [10.511, 6.896, 7.274], [0.86, 9.698, 11.407], [9.381, 10.382, 3.288], [9.093, 4.2, 4.712], [6.307, 0.568, 0.712], [1.763, 4.453, 1.038], [5.487, 7.126, 7.231], [11.512, 1.223, 11.283], [8.627, 2.524, 7.145], [4.635, 6.412, 3.089], [9.2, 9.785, 1.067], [11.351, 10.5, 9.314], [3.241, 4.45, 2.903], [2.207, 9.517, 8.631], [5.743, 0.948, 7.025], [6.308, 11.687, 3.038], [3.786, 6.938, 8.977], [1.795, 2.137, 0.23], [11.28, 5.166, 1.662], [11.481, 9.38, 1.641], [9.787, 8.253, 4.378], [10.384, 0.213, 7.552], [8.127, 7.726, 0.534], [4.765, 0.045, 10.729], [7.824, 7.012, 4.488], [4.228, 9.48, 11.052], [9.682, 1.639, 0.938], [3.042, 1.536, 9.966], [1.214, 7.146, 4.46], [0.716, 3.633, 8.147], [2.711, 8.506, 0.75], [9.374, 4.546, 10.27], [6.608, 8.81, 5.59], [4.492, 0.162, 5.181], [4.522, 2.974, 7.09], [2.28, 4.489, 5.041], [0.006, 7.268, 9.307], [0.618, 9.063, 5.804], [8.192, 11.646, 5.541], [2.22, 2.629, 6.432], [5.805, 2.836, 0.987], [11.043, 11.648, 4.586], [9.568, 6.893, 10.35], [5.083, 9.851, 4.071], [7.462, 4.106, 2.133], [9.377, 3.984, 0.781], [4.54, 5.505, 5.329], [3.794, 3.689, 9.214], [7.052, 4.892, 6.627], [9.051, 1.611, 3.161], [9.047, 9.285, 7.244], [6.179, 11.348, 8.865], [6.968, 6.436, 2.364], [1.942, 1.122, 2.383]]}}, "run_times": ["melt and quenches on learned NEPs in LAMMPS, and an anneal on PET-MAD-S 1.6, 6 runs (97 to 103 atoms): 2,913 to 3,531 s each on 4 vCPUs (AMD EPYC, Intel Xeon).", "r²SCAN+rVV10 relaxation in VASP, 6 runs (97 to 103 atoms): 449 to 983 s each on 16 vCPUs (AMD EPYC).", "r²SCAN response to a field in VASP, 2 runs (97 to 103 atoms): 754 to 913 s each on 16 vCPUs (Intel Xeon).", "r²SCAN+rVV10 force constants in VASP, 2 runs (97 to 103 atoms): 508 to 1,017 s each on 16 vCPUs (AMD EPYC).", "r²SCAN+rVV10 elastic constants in VASP, 6 runs (97 to 103 atoms): 752 to 1,444 s each on 16 vCPUs (AMD EPYC, Intel Xeon).", "HSE06 levels in VASP, 4 runs (97 to 103 atoms): 49 to 133 s each on 16 vCPUs (AMD EPYC).", "r²SCAN optical spectrum in VASP, 4 runs (97 to 103 atoms): 432 to 675 s each on 16 vCPUs (AMD EPYC, Intel Xeon).", "r²SCAN response to a field in VASP, with no result, 2 runs: 70 to 87 s each on 16 vCPUs (AMD EPYC, Intel Xeon)."]}